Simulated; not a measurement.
{"formula": "KNaSmTaO5", "space_group": "P4/nmm", "property": "point defect", "of": {"defect": "O vacancy", "site": ["O", "8j", 0.0187, 0.0187, 0.6693]}, "method": {"name": "HSE06 supercell at one k-point, with the atoms held where r²SCAN left them after a search in PBEsol, and corrected for its size", "program": "VASP 6.6.1, with our DFT code for the band gap and the permittivities, and pydefect 0.10.1 for the correction", "known_error": "Seven anion vacancies' levels were 0.5 eV from measured ones on average."}, "notes": ["Charges from +2 to 0 were calculated, in a supercell of 72 atoms whose images lie 11.4 Å apart. There, at one mean-value k-point, away from Γ, VASP relaxed nine defect structures with PBEsol, and then, with r²SCAN, the best at each charge that the defect held. A relaxation stops, often at its first step in the second functional, once it is predicted to gain under 4 meV more in the first or 8 meV in the second, and that gain is counted. One that runs out of steps may have up to 50 meV left. The size correction (after Kumagai and Oba) uses a static permittivity of 12.2 to 12.8 by axis. Of two sites it is on the one that is lowest at a charge of +2, by 4.91 eV in PBEsol. Its other charges were started only there, and on another site its levels may differ.", "Only the nearest neighbours are listed, so longer bonds may be left out.", "In such a compound of Ta, HSE06's gap may be too wide as well as too narrow, and the levels' depths err with it.", "The remaining notes are on the crystal's structure and ground state.", "Sm is calculated as trivalent, with its 4f electrons held in the core, so their moment and levels are left out. Its PAW file is pslibrary's, regenerated with an added f projector that was set by agreement with VASP.", "Sm's empty 4f level may really lie below the conduction band, and narrow the gap.", "The gap in r²SCAN is usually too narrow, unless a real 4f level lies inside it.", "The ground state's values with spin–orbit coupling are our DFT code's without it, plus the changes that VASP finds in r²SCAN, since our DFT code can't add it with our PAW files that hold 4f electrons in the core."], "caution": "Some of these results are doubtful; see the notes after them.", "structure": {"origin_choice": 2, "cell": {"a": 5.691, "c": 8.226}, "sites": [["K", "2a", 0.75, 0.25, 0], ["Na", "2c", 0.25, 0.25, 0.2411], ["Sm", "2b", 0.75, 0.25, 0.5], ["Ta", "2c", 0.25, 0.25, 0.7407], ["O", "2c", 0.25, 0.25, 0.9649], ["O", "8j", 0.0187, 0.0187, 0.6693]], "relaxed_in": "r²SCAN", "starting_structure": "a calculated one from the Materials Project"}, "values": {"host_band_gap_eV": 5.08, "stable_charges": [2, 0], "further_charges_may_be_stable": true, "transition_levels": [{"charges": "+2/0", "above_valence_band_eV": 3.99, "below_conduction_band_eV": 1.09}]}, "ground_state": {"method": "r²SCAN", "program": "our DFT code", "energy_above_hull_meV_per_atom": 0, "magnetic_order_without_4f_moments": "none"}, "notes_on_the_results": {"notes": ["VASP then ran HSE06 on three of the defect's structures and on the perfect cell, with the atoms held. Those are the states that were stable in r²SCAN or might become so, and the hybrid hasn't tested any other charge. The valence-band top is the perfect cell's highest level, moved by r²SCAN's step from its k-point to the true top, and the gap of 5.1 eV is HSE06's by our DFT code. These values leave out spin–orbit coupling, which hardly changes the ground state's gap. The 4f electrons of Sm are held in the core, so any band edge, level or trapping that they would bring is left out.", "As the Fermi level rises through the gap, the defect's charge goes from +2 to 0. (+2/0) lies 3.99 eV above the valence-band top and 1.09 eV below the conduction-band bottom. It takes more than one electron at once, but there the charge +1 lies 0.09 eV higher, so near that a negative U isn't shown. No negative state was found to be stable in the gap.", "Counting from the valence-band top, the study from r²SCAN's energies, in the same gap, has (+2/+1) at 3.78 eV; (+1/0) at 3.83 eV.", "At a charge of +2, one O atom nearby moves 1.0 Å, to lie between two empty sites, and then has 1 Ta at 1.86 Å and 1 Sm at 2.36 Å, while one other O atom moves 1.0 Å towards the site. At a charge of 0, its nearest Ta (at first 1.95 Å away) moves about 0.05 Å outwards, and its nearest Na (at first 2.29 Å away) moves by under 0.05 Å on average.", "No run was made at a negative charge, since the search stops where PBEsol shows no level of the defect's own for more electrons, so such a state isn't ruled out."]}, "run_times": {"this_property": ["Our DFT code, r²SCAN single point (18 atoms, 36 k-points): 11 s on 4 vCPUs (Intel Xeon).", "Our DFT code, HSE06 single point (18 atoms, 32 k-points): 41 s on 16 vCPUs (Intel Xeon).", "Our DFT code, r²SCAN single point with band energies (18 atoms, 64 k-points, bands at 4 k-points): 17 s on 4 vCPUs (Intel Xeon).", "Our DFT code, r²SCAN DFPT Γ-point phonons, permittivity and Born charges with their ground state (18 atoms, 36 k-points): 3.5 min on 16 vCPUs (AMD EPYC).", "pydefect, finite-size charge corrections, 9 runs: 2 to 4 s each on 4 vCPUs, summing to 26 s.", "Its runs, timed or not, include those on the perfect crystal, and the semilocal search for the defect's structures."]}}